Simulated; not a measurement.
{"formula": "SrZrNi10", "space_group": "Pmmm", "property": "magnetic ground state among collinear orders", "method": {"name": "r²SCAN", "program": "dft", "known_error": "On metals of V to Ni other than oxides and halides in our tests, it told rightly whether a magnet has a net moment or is an antiferromagnet in 82 of 96, made strong magnets' net moments 14% too large on average, and gave moments to 13 of 22 that have no magnetic order. Its competing phases and elements may have used any of our builds. Put on one zero, their energies agreed within 0.13 meV per atom in nine of ten, but about one magnetic run in fifty ended in another state."}, "notes": ["The moments are spins alone, and a site's is that within a sphere whose radius is about 0.4 of its atom's shortest bond.", "A label such as Ni1 counts that element's sites, in the structure's order.", "Moments that are too large can reverse the polarisation's sign, as they do in iron.", "In our tests r²SCAN made most magnetic metals' net moments too large, a few by over half. A weak moment can be several times too large, and even a large one may not be real."], "caution": "Some of these results are doubtful; see the notes after them.", "values": {"magnetic_order": "ferromagnetic", "kind_of_order_is_decided_in_this_method": true, "net_moment_μB_per_formula_unit": 3.91, "magnetisation_T": 0.29, "site_moments_μB": {"Sr": -0.04, "Zr": -0.13, "Ni1": 0.52, "Ni2": 0.54, "Ni3": 0.38, "Ni4": 0.44, "Ni5": 0.52}, "spin_polarisation_at_fermi_level_percent": -53, "list_of_orders": [{"order": "parallel spins", "energy_meV_per_magnetic_atom": 0}, {"order": "spins opposed in all of the Ni1–Ni1 pairs at 3.91 Å and none of the Ni1–Ni2 pairs at 4.86 Å (0.3 μB on only 3/5 of the Ni)", "energy_meV_per_magnetic_atom": 28}, {"order": "spins opposed in none of the Ni1–Ni1 pairs at 3.91 Å and all of the Ni1–Ni2 pairs at 4.86 Å (0.3 μB on only 1/5 of the Ni)", "energy_meV_per_magnetic_atom": 29}]}, "structure": {"cell": {"a": 3.911, "b": 4.841, "c": 8.432}, "sites": [["Sr", "1a", 0, 0, 0], ["Zr", "1g", 0, 0.5, 0.5], ["Ni", "1d", 0.5, 0, 0.5], ["Ni", "1f", 0.5, 0.5, 0], ["Ni", "2q", 0, 0, 0.3446], ["Ni", "2r", 0, 0.5, 0.1847], ["Ni", "4v", 0.5, 0.2578, 0.2639]], "relaxed_in": "r²SCAN", "starting_structure": "a calculated one from the Alexandria database"}, "ground_state": {"method": "r²SCAN", "program": "dft", "energy_above_hull_meV_per_atom": 38}, "notes_on_the_results": {"notes": ["By their coarse meshes of k-points, the list's energies can be several meV off.", "The polarisation is averaged over about 0.1 eV, and is negative since it favours the minority spin.", "This is the lowest state found from 34 collinear starts. The list's distances and energies, per Ni, are from rougher runs with fewer k-points, on the structure relaxed from parallel spins. With the two compared states relaxed and with the full k-points, the best other state lies 28 meV per Ni higher. The list leaves out the state without moments, which lies at +29."]}}